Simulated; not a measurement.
{"formula": "BiCuPtSe3", "space_group": "P2_12_12_1", "property": "effective masses", "method": {"name": "r²SCAN without spin–orbit coupling or phonons, as the bare bands' conductivity masses, averaged over each edge's carriers at 300 K", "program": "The DFT code and BoltzTraP2 26.3.1", "known_error": "Without spin–orbit coupling, masses in compounds of Tl, Pb, Bi, Po or At can be far off, and in our tests on two lead chalcogenides were about four times the measured ones or more."}, "notes": ["A carrier's mass is the harmonic mean over directions.", "The distance to the next band is the least at one k-point, among the states within 0.1 eV of the edge.", "Spin–orbit coupling on its heavy atoms can change the masses markedly.", "Coordinates of k are in the reciprocal axes of the conventional cell.", "The remaining notes are on the crystal's structure and ground state.", "The ground state's band edges weren't searched for again with spin–orbit coupling, so its gap with that may be too wide. The ground state's two gaps alone don't show whether spin–orbit coupling has inverted the bands.", "r²SCAN puts Cu's and Ag's filled d levels too high, so such a compound's gap is typically 0.6 to 1.1 eV too narrow, and can close.", "With spin–orbit coupling a gap in r²SCAN is usually too narrow, unless the bands are inverted, so it needn't be nearer the real one than the gap without."], "caution": "Some of these results are doubtful; see the notes after them.", "values": {"electron_mass_mₑ": 0.37, "electron_masses_by_direction_mₑ": {"along b": 0.27, "along a": 0.44, "along c": 0.47}, "electron_density_of_states_mass_mₑ": 0.59, "effective_density_of_conduction_states_at_300_K_per_cm3": 1.1e+19, "conduction_bottom_at": "near k = (0.33, 0, 0)", "distance_to_the_next_conduction_band_eV": 0.17, "hole_mass_mₑ": 0.76, "hole_masses_by_direction_mₑ": {"along b": 0.41, "along c": 0.97, "along a": 2.0}, "hole_density_of_states_mass_mₑ": 1.0, "effective_density_of_valence_states_at_300_K_per_cm3": 2.6e+19, "valence_top_at": "Γ", "distance_to_the_next_valence_band_eV": 0.11}, "structure": {"cell": {"a": 5.094, "b": 8.076, "c": 13.314}, "sites": [["Bi", "4a", 0.1098, 0.1213, 0.138], ["Cu", "4a", 0.0319, 0.1135, 0.4426], ["Pt", "4a", 0.0077, 0.6365, 0.7489], ["Se", "4a", 0.2389, 0.1364, 0.9126], ["Se", "4a", 0.2399, 0.634, 0.9121], ["Se", "4a", 0.2446, 0.3836, 0.7011]], "relaxed_in": "r²SCAN", "starting_structure": "a calculated one from the Open Quantum Materials Database"}, "ground_state": {"method": "r²SCAN", "program": "dft", "energy_above_hull_meV_per_atom": 0, "magnetic_order": "none"}, "notes_on_the_results": {"notes": ["Spin–orbit coupling may invert these bands, which would make these masses false."]}, "run_times": {"this_property": ["r²SCAN single point with band energies, 6 runs (24 atoms, 40 k-points): from 28 s (bands at 30 k-points) to 3.8 min (bands at 320 k-points) on 16 vCPUs (AMD EPYC), summing to 15 min.", "r²SCAN single point with band energies (24 atoms, 40 k-points, bands at 1 k-point): 57 s on 4 vCPUs (AMD EPYC).", "BoltzTraP2, band interpolation and Boltzmann transport (24 atoms, 8 bands, 648 irreducible k-points): 9 s on 4 vCPUs (AMD EPYC).", "Together these used 4.0 vCPU-hours."]}}